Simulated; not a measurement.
{"property": "core-level binding energies and their shifts (XPS)", "surface": "Ru(0001), with a full layer of H in fcc hollows", "species": "MeCHO (acetaldehyde), after a reaction on the surface. It has become C2H5O (with H from the slab, bonded to the surface's Ru). Within the slab 3 Ru–H bonds opened.", "structure_from": "r²SCAN+rVV10 in our DFT code relaxed it, after a search with a learned potential. That search was for the whole adsorbate and met this product on the way, so other products may lie lower, and the barrier to it wasn't calculated. In that functional it lies at -1.09 eV from the clean slab and the free adsorbate.", "series": ["Core levels of the products of the adsorption of aldehydes and ketones on Ru(0001), with a full layer of H in fcc hollows, changing the groups on the carbonyl", "Core levels of the products of the adsorption of MeCHO on Ru(0001), changing how the surface is ended"], "slab": "The slab was cut from the bulk crystal, with 4 atomic layers. The lowest 2 are held at the bulk's places. Here its cell has 64 Ru, 20 H, 2 C and O in all, on 1.01 nm², which makes 0.99 of the added species per nm².", "definition": "A binding energy is the energy that takes one electron out of that atom's core shell, with the other electrons relaxed and the nuclei held, as in the main line of an X-ray photoelectron spectrum (XPS). It counts from the Fermi level. For a shift from a gas, the clean face's work function is added. A shift is this line less the other, so that a positive one is a higher binding energy. Its initial-state part is the change in the depth of the shell's Kohn–Sham level without a hole, and its final-state part is the rest, which is negative where the hole is better screened. Satellites, multiplets and vibrations are left out.", "method": "Plane-wave PAW DFT in VASP 6.6.1, in r²SCAN, RPBE and PBEsol, all on that one structure, with a cutoff of 450 eV, real-space projectors, Gaussian smearing of 0.15 eV, a shifted 3×3 mesh, and the Coulomb kernel cut off across the vacuum. The PAW files are Ru, H, C and O. Each energy is the difference of two self-consistent total energies, with and without the hole (ΔSCF). The hole is spherical and has no spin, and the rest of the core is frozen. The runs have no spin. The electron goes to the Fermi level. Our own classical correction, for a charge and its mirror image with the calculated dipole, takes out the repulsion of the hole's periodic images. Charges are Bader's, from critic2, and count the hole's own. They're only a rough guide to a shift, since a hole makes its atom's basin swell, and the border between two atoms of one element moves easily. So a species' gain of Bader electrons overstates what the hole draws from the slab, most of all where its atom is bonded to the surface. A bond here is a distance within about 0.4 Å of the sum of two covalent radii.", "scale": "The calculation gives only differences, so each functional is made to match one measured line of each element, which no shift depends on: O 1s at 539.9 eV in H2O gas (as given by Ozaki et al., 2016); C 1s at 290.84 eV in CH4 gas (as given by Wang and Chong, 2025); Ru 3d5/2 at 280 eV from the Fermi level in ruthenium (as given by the X-Ray Data Booklet).", "known_errors": "Our lab check was on faces of metals, clean and with atoms or small molecules. r²SCAN missed 19 measured shifts of the substrate's own top atoms by 0.07 eV on average, or 20% of their mean size (RPBE by 0.06 eV and PBEsol by 0.06 eV), and by 0.1 at most, and had the right sign in 15 of the 15 of 0.2 eV or more. It missed 34 binding energies by 0.20 eV on average, or 0.05% (RPBE by 0.26 eV and PBEsol by 0.27 eV), and by 0.7 at most. In a change of those from one species or surface to another it missed by 0.29 eV, or 23% of the changes' mean size. That met our own marks. On the molecules by which we chose the PAW files, r²SCAN's shifts differed on average from those of all-electron PySCF, whose whole core relaxes, by 0.03 eV for O (2%; 8 molecules; 0.05 eV in the final-state part alone), 0.05 eV for C (1%; 10 molecules; 0.03 eV in the final-state part alone) and 0.34 eV for Ru (5%; 3 molecules; 0.07 eV in the final-state part alone). In tests on Al, Cu or Ru, a line moved by 0.02 eV on average and 0.07 at most with the holes twice as far apart, at the same coverage (6 holes, in PBEsol); by 0.01 eV on average and 0.02 at most with a finer k-mesh (6 holes, in PBEsol); by 0.04 eV on average and 0.14 at most with a cutoff of 600 eV and exact projectors (6 holes, in r²SCAN). At the top of a tall species the holes' distance moved one by 0.11 eV. No thicker slab of a metal was tested. No shift of a surface species from a free molecule was checked against measurements, and such a one also has the error of the face's vacuum level. The lines are for this coverage, and include the field of the species in the other cells. In three PBEsol tests outside metals, a quarter of the coverage moved a line by 0.14 to 0.37 eV, or 14 to 27% of the species' change to the vacuum level. A line also depends on its structure: bonds 0.02 Å shorter moved one molecule's Hf 4f by 0.22 eV.", "substrate": {"about": "Its own lines are of a hole in a supercell of 96 atoms of the bulk crystal, at the slab's calculated lattice. The scales' crystals have lattices of their own, so even a pure metal's line can differ a little from the one that sets its scale.", "binding_energy_eV": {"Ru 3d5/2": {"r²SCAN": 279.99, "RPBE": 280.0, "PBEsol": 279.99}}, "clean_face's_work_function_eV": {"r²SCAN": 5.0, "RPBE": 4.84, "PBEsol": 5.03}, "work_function_with_the_species_in_r²SCAN_eV": 4.32}, "lines": [{"line": "O 1s", "atom": "O1", "which_is": "O in C2H5O, bonded to C, and to 3 Ru of the surface", "atoms_like_it_with_itself": 1, "bond_lengths_ang": {"C": [1.43], "surface Ru": [2.12, 2.14, 2.14]}, "height_over_the_clean_face's_outermost_heavy_atom_ang": 1.5, "binding_energy_eV": {"r²SCAN": 531.28, "RPBE": 531.34, "PBEsol": 531.56}, "shifts": [{"from": "free MeCHO's O bonded to C", "eV": {"r²SCAN": -2.17, "RPBE": -2.25, "PBEsol": -1.97}, "initial-state_part_in_r²SCAN_eV": 2.1, "final-state_part_in_r²SCAN_eV": -4.27}], "in_r²SCAN": {"bader_charge_without_and_with_the_hole_e": [-1.04, -0.7], "species'_gain_of_bader_electrons_with_the_hole": 0.56, "correction_for_the_hole's_images_already_included_eV": -0.02}}, {"line": "C 1s", "atom": "C2", "which_is": "C in C2H5O, bonded to 2 H, O and C", "atoms_like_it_with_itself": 1, "bond_lengths_ang": {"H": [1.09, 1.1], "O": [1.43], "C": [1.51]}, "height_over_the_clean_face's_outermost_heavy_atom_ang": 2.9, "binding_energy_eV": {"r²SCAN": 286.06, "RPBE": 286.04, "PBEsol": 286.04}, "shifts": [{"from": "free MeCHO's C bonded to H, O and C", "eV": {"r²SCAN": -3.0, "RPBE": -2.99, "PBEsol": -2.96}, "initial-state_part_in_r²SCAN_eV": -0.12, "final-state_part_in_r²SCAN_eV": -2.88}], "in_r²SCAN": {"bader_charge_without_and_with_the_hole_e": [0.45, -0.6], "species'_gain_of_bader_electrons_with_the_hole": 0.44, "correction_for_the_hole's_images_already_included_eV": -0.1}}, {"line": "C 1s", "atom": "C3", "which_is": "C in C2H5O, bonded to 3 H and C", "atoms_like_it_with_itself": 1, "bond_lengths_ang": {"H": [1.09, 1.09, 1.09], "C": [1.51]}, "height_over_the_clean_face's_outermost_heavy_atom_ang": 3.6, "doubt": "With a hole in every cell the work function is under 2 eV, so the species probably draws too many electrons. In one such test, putting the holes twice as far apart cut those by 30%, and the line by 0.11 eV.", "binding_energy_eV": {"r²SCAN": 284.88, "RPBE": 284.96, "PBEsol": 284.86}, "shifts": [{"from": "free MeCHO's C bonded to 3 H and C", "eV": {"r²SCAN": -1.6, "RPBE": -1.62, "PBEsol": -1.59}, "initial-state_part_in_r²SCAN_eV": 0.31, "final-state_part_in_r²SCAN_eV": -1.91}], "in_r²SCAN": {"bader_charge_without_and_with_the_hole_e": [0.0, -1.13], "species'_gain_of_bader_electrons_with_the_hole": 0.31, "correction_for_the_hole's_images_already_included_eV": -0.23}}, {"line": "Ru 3d5/2", "atom": "Ru4", "which_is": "surface Ru bonded to 2 H and 9 Ru, and to O of the species", "atoms_like_it_with_itself": 3, "bond_lengths_ang": {"H": [1.88, 1.88], "Ru": "2.63 to 2.75", "species O": [2.14]}, "height_over_the_clean_face's_outermost_heavy_atom_ang": 0.0, "binding_energy_eV": {"r²SCAN": 279.98, "RPBE": 279.98, "PBEsol": 279.97}, "shifts": [{"from": "the substrate's own line", "eV": {"r²SCAN": -0.02, "RPBE": -0.02, "PBEsol": -0.02}, "initial-state_part_in_r²SCAN_eV": 0.05, "final-state_part_in_r²SCAN_eV": -0.07}], "in_r²SCAN": {"bader_charge_without_and_with_the_hole_e": [0.29, -0.03], "correction_for_the_hole's_images_already_included_eV": 0.0}}], "agreement_of_the_functionals": {"shifts_whose_sign_they_agree_on": 3, "shifts_whose_sign_they_disagree_on": 0, "other_shifts_within_0.1_eV_of_zero_in_one_or_more": 1, "their_mean_span": "0.09 eV, or 5% of the shifts' mean size"}, "clean_face's_top_atoms'_binding_energies_in_r²SCAN_eV": ["Ru bonded to 3 H and 9 Ru, 0.0 Å deep: 279.77", "Ru bonded to 12 Ru, 2.1 Å deep: 280.10"], "structure": {"about": "In Å, with z along the outward normal. The atoms with lines are numbered, and the rest of the species and the slab's nearest atoms follow.", "cell_ang": [[10.788, 0.0, 0.0], [-5.394, 9.343, 0.0], [0.0, 0.0, 22.0]], "atoms": ["O1 0.00 0.00 0.00", "C2 0.12 0.07 1.43", "C3 -0.99 -0.69 2.10", "Ru4 -0.02 -1.53 -1.50", "H 0.11 1.13 1.69", "H -1.97 -0.28 1.82", "H -0.88 -0.61 3.18", "H -0.97 -1.75 1.83", "H 1.10 -0.35 1.68", "H -1.39 -2.36 -0.51", "H 1.34 -2.36 -0.50", "Ru 1.29 0.75 -1.51", "Ru -1.34 0.75 -1.50", "H -2.74 -0.01 -0.51", "Ru -1.38 -0.79 -3.63", "Ru -0.03 -3.12 -3.59", "Ru 1.33 -0.79 -3.63", "Ru 2.69 -1.58 -1.52", "H 2.69 -0.01 -0.51", "Ru -2.75 -1.58 -1.52", "Ru 1.33 -3.92 -1.51", "H 1.32 2.34 -0.50", "Ru -1.39 -3.92 -1.51", "H -1.37 2.34 -0.50", "H -0.02 -4.68 -0.48", "Ru -0.02 3.13 -1.52"]}, "run_times": ["the ground state of a slab in VASP, in PBEsol and then RPBE and then r²SCAN (87 atoms): 1,683 s on 16 vCPUs (AMD EPYC).", "a core hole of a slab in VASP, in PBEsol and then RPBE and then r²SCAN, 4 runs (87 atoms): 1,002 to 1,245 s each on 16 vCPUs (AMD EPYC, Intel Xeon)."]}